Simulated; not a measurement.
{"formula": "La4Ce3YN8", "space_group": "R-3m", "property": "phonon spectrum", "method": {"name": "harmonic phonons by finite displacements in r²SCAN", "program": "The DFT code for the forces and phonopy 4.13 for the interpolation, with our own scripts for the force constants and sums", "known_error": "In our tests on crystals that r²SCAN makes magnetic metals, the highest optical frequency at Γ, without any longitudinal shift, was typically 4% from the measured one and at worst 19% (12 crystals), but it gave a stable ferromagnet (hcp Co) a large imaginary mode in two programs."}, "notes": ["The force constants are from frozen waves at 4 distinct wavevectors, on a superlattice that is at least 14 Å across.", "The electrons are smeared by 0.15 eV, which weakens any anomaly that comes from the Fermi surface.", "The sums over the modes are given whether or not the crystal survives to each temperature, and leave out anharmonicity, thermal expansion, the electrons' part and the spins' part.", "The k-points can move a metal's low modes far: in our tests a denser mesh raised one by half in one metal, and made a large imaginary one real in another.", "The spectrum is that of this magnetic state, and weak moments that the real metal lacks could hide an instability.", "An instability that the Fermi surface causes between the calculated wavevectors could be missed, as could a weak one to a uniform strain.", "The Debye temperature is that of a Debye spectrum with the same mean frequency, and can lie far from the usual one, which rests on the sound waves.", "The dispersion's lines are in the reciprocal axes of the conventional cell, and run from Γ up to the wave that doubles the primitive cell. A point with * is interpolated, which is least sure for the lowest branches, and can make a real mode imaginary.", "Wavevectors q are in the reciprocal axes of the conventional cell.", "The remaining notes are on the crystal's structure and ground state.", "r²SCAN leaves the 4f electron of trivalent Ce at the Fermi level, which can make an insulator a metal. A partly filled 4f shell has several states in r²SCAN, and a calculation can end in one that is up to 0.1 eV per atom above the lowest.", "r²SCAN can give a metal moments that are too large, or that the real one lacks, and can choose the wrong order."], "caution": "The crystal's structure or ground state is in some doubt; see the notes after the results.", "structure": {"cell": {"a": 7.268, "c": 17.936}, "sites": [["La", "3a", 0, 0, 0], ["La", "9e", 0.5, 0, 0], ["Ce", "9d", 0.5, 0, 0.5], ["Y", "3b", 0, 0, 0.5], ["N", "6c", 0, 0, 0.2437], ["N", "18h", 0.1668, 0.8332, 0.0896]], "relaxed_in": "r²SCAN", "starting_structure": "a calculated one from the Alexandria database"}, "values": {"has_imaginary_modes": false, "highest_frequency_cm-1": 459, "optical_frequencies_at_gamma_cm-1": [87, 89, 89, 95, 95, 96, 98, 98, 123, 127, 127, 137, 137, 139, 161, 161, 163, 200, 214, 214, 218, 221, 221, 223, 223, 227, 230, 231, 231, 244, 283, 285, 285, 289, 289, 298, 299, 299, 323, 329, 329, 391, 391, 400, 459], "frequencies_at_zone_boundary_cm-1": {"q = (0, 0, 3/2)": [70, 70, 77, 77, 105, 106, 106, 108, 120, 121, 121, 126, 126, 132, 133, 133, 139, 158, 174, 174, 175, 189, 189, 196, 242, 244, 244, 244, 244, 246, 251, 251, 265, 265, 267, 268, 268, 272, 287, 287, 297, 318, 318, 322, 360, 360, 377, 401], "q = (1/2, 0, 1/2)": [71, 71, 73, 75, 102, 107, 110, 116, 120, 121, 123, 124, 125, 127, 129, 137, 138, 155, 177, 178, 179, 181, 182, 185, 242, 245, 246, 249, 250, 252, 252, 253, 257, 258, 262, 264, 267, 273, 274, 282, 295, 300, 327, 354, 359, 367, 377, 396], "q = (0, 1/2, 1)": [87, 88, 89, 91, 92, 98, 98, 102, 120, 121, 124, 126, 135, 142, 146, 149, 150, 151, 152, 162, 175, 176, 178, 181, 219, 221, 223, 225, 227, 233, 239, 244, 265, 267, 272, 275, 280, 289, 294, 296, 299, 303, 305, 356, 372, 374, 381, 424]}, "dispersion_cm-1": {"(ζ, 0, 0)": {"ζ = 0": [0, 0, 0, 86, 89, 89, 95, 95, 96, 98, 98, 123, 127, 127, 137, 137, 139, 161, 161, 163, 200, 214, 214, 218, 221, 221, 223, 223, 227, 230, 231, 231, 244, 283, 285, 285, 289, 289, 298, 299, 299, 323, 329, 329, 391, 391, 400, 459], "ζ = 3/4*": [64, 68, 91, 92, 95, 95, 105, 109, 113, 115, 116, 120, 127, 128, 136, 138, 158, 158, 166, 167, 175, 182, 194, 198, 218, 223, 230, 243, 247, 250, 253, 255, 262, 266, 269, 270, 274, 279, 279, 287, 298, 310, 326, 338, 359, 372, 377, 416], "ζ = 3/2": [87, 88, 89, 91, 92, 98, 98, 102, 120, 121, 124, 126, 135, 142, 146, 149, 150, 151, 152, 162, 175, 176, 178, 181, 219, 221, 223, 225, 227, 233, 239, 244, 265, 267, 272, 275, 280, 289, 294, 296, 299, 303, 305, 356, 372, 374, 381, 424]}, "(ζ, ζ, 0)": {"ζ = 0": [0, 0, 0, 86, 89, 89, 95, 95, 96, 98, 98, 123, 127, 127, 137, 137, 139, 161, 161, 163, 200, 214, 214, 218, 221, 221, 223, 223, 227, 230, 231, 231, 244, 283, 285, 285, 289, 289, 298, 299, 299, 323, 329, 329, 391, 391, 400, 459], "ζ = 1/3*": [76, 88, 90, 93, 93, 94, 106, 111, 113, 121, 122, 125, 130, 133, 140, 145, 153, 159, 161, 170, 175, 177, 178, 179, 220, 227, 229, 240, 240, 241, 247, 250, 263, 264, 269, 273, 277, 283, 286, 292, 295, 297, 313, 358, 366, 371, 376, 406], "ζ = 1/2": [87, 88, 89, 91, 92, 98, 98, 102, 120, 121, 124, 126, 135, 142, 146, 149, 150, 151, 152, 162, 175, 176, 178, 181, 219, 221, 223, 225, 227, 233, 239, 244, 265, 267, 272, 275, 280, 289, 294, 296, 299, 303, 305, 356, 372, 374, 381, 424]}, "(0, 0, ζ)": {"ζ = 0": [0, 0, 0, 86, 89, 89, 95, 95, 96, 98, 98, 123, 127, 127, 137, 137, 139, 161, 161, 163, 200, 214, 214, 218, 221, 221, 223, 223, 227, 230, 231, 231, 244, 283, 285, 285, 289, 289, 298, 299, 299, 323, 329, 329, 391, 391, 400, 459], "ζ = 3/4*": [44, 44, 75, 89, 89, 93, 100, 100, 105, 105, 107, 119, 130, 130, 136, 136, 145, 162, 162, 164, 190, 206, 206, 212, 225, 225, 233, 234, 234, 235, 242, 242, 249, 276, 276, 277, 280, 280, 287, 287, 297, 328, 330, 330, 376, 376, 379, 440], "ζ = 3/2": [70, 70, 77, 77, 105, 106, 106, 108, 120, 121, 121, 126, 126, 132, 133, 133, 139, 158, 174, 174, 175, 189, 189, 196, 242, 244, 244, 244, 244, 246, 251, 251, 265, 265, 267, 268, 268, 272, 287, 287, 297, 318, 318, 322, 360, 360, 377, 401]}}, "density_of_states": {"bin_width_cm-1": 25, "percent_of_modes": [0, 1, 2, 9, 13, 10, 8, 6, 4, 12, 10, 11, 4, 1, 5, 2, 1, 1, 0]}, "mean_frequency_cm-1": 208, "mean_frequency_by_element_cm-1": {"La": 124, "Ce": 136, "Y": 162, "N": 284}, "debye_temperature_of_the_mean_frequency_K": 400, "widest_gap_cm-1": 0, "zero_point_energy_meV_per_atom": 38.8, "vibrational_free_energy_meV_per_atom": {"50 K": 38, "100 K": 36, "200 K": 21, "298 K": -4, "600 K": -123, "1000 K": -338}, "vibrational_entropy_J_per_K_mol_atoms": {"50 K": 2.1, "100 K": 8.3, "200 K": 20.1, "298 K": 28.7, "600 K": 45.3, "1000 K": 57.8}, "isochoric_heat_capacity_J_per_K_mol_atoms": {"50 K": 5.1, "100 K": 13.1, "200 K": 20.4, "298 K": 22.7, "600 K": 24.3, "1000 K": 24.7}, "isochoric_specific_heat_at_298_K_J_per_g_K": 0.308, "mean_on_site_force_constant_N_per_m": {"La": 138, "Ce": 170, "Y": 151, "N": 69}, "rms_displacement_along_one_axis_at_298_K_Å": {"La": 0.07, "Ce": 0.065, "Y": 0.069, "N": 0.094}, "rms_displacement_along_one_axis_at_0_K_Å": {"La": 0.033, "Ce": 0.032, "Y": 0.036, "N": 0.067}, "rms_displacement_by_axis_at_298_K_Å": {"La": {"c": 0.071, "perpendicular to c": 0.069}, "Ce": {"c": 0.065, "perpendicular to c": 0.065}, "Y": {"c": 0.068, "perpendicular to c": 0.069}, "N": {"c": 0.093, "perpendicular to c": 0.094}}}, "ground_state": {"method": "r²SCAN", "program": "dft", "energy_above_hull_meV_per_atom": 13, "magnetic_order": "ferromagnetic", "kind_of_order_is_decided_in_this_method": false}, "notes_on_the_results": {"notes": ["The zone's boundary is listed only where a wave doubles the cell. The softest mode there has 98% of its kinetic energy on La, and moves the atoms mostly perpendicular to c. La moves furthest.", "The spectrum has no gap wider than 6 cm⁻¹.", "The forces are those of its calculated ferromagnetic order at 0 K.", "The remaining notes are on the crystal's structure and ground state.", "The magnetic order is undecided, since the lowest states are too close to rank with confidence."]}, "run_times": {"this_property": ["r²SCAN single point, 55 runs (spin-polarised): from 86 s (16 atoms, 6×6×6 k-mesh) to 35 min (32 atoms, 108 k-points) on 16 vCPUs, summing to 11 h.", "phonopy, phonon spectrum and thermal properties from given force constants (16 atoms): 2 s on 4 vCPUs (AMD EPYC).", "phonopy, phonon density of states from given force constants (16 atoms): 2 s on 4 vCPUs (AMD EPYC).", "phonopy, phonon dispersion from given force constants (16 atoms): 2 s on 4 vCPUs (AMD EPYC).", "Together these used 173 vCPU-hours."]}}